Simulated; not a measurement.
{"formula": "CaPm3Mn4O12", "space_group": "Pm", "property": "relaxed structure and formation energy", "method": {"name": "r²SCAN+U (U = 1.7 eV on Mn)", "program": "our DFT code", "known_error": "On oxides and halides with a U in our tests, it missed measured formation enthalpies by 0.03 eV per atom and volumes by 1% on average. Its competing phases and elements may have used any of our builds. Put on one zero, their energies agreed within 0.13 meV per atom in nine of ten, but about one magnetic run in fifty ended in another state."}, "notes": ["A learned potential took the relaxation's first steps, and DFT finished it. No distortion of lower symmetry was looked for, except any that an order of spins or orbitals brings, so the crystal may be unstable against one.", "The hull is built from a list of measured and predicted phases of these elements, in the same method. Most of those were relaxed by a learned potential and then loosely by DFT, which in a few left the potential's cell as it was.", "The energies of the metals with a U, and of O₂, F₂ and Cl₂, each have a shift that is fitted to measured formation enthalpies.", "The density takes Pm's mass number as 145.", "The states at the Fermi level are averaged over about 0.1 eV.", "A label such as Pm1 counts that element's sites, in the structure's order.", "The formation energy is relative to fcc Ca, double hcp Pm, Mn's fitted energy and O₂'s fitted energy.", "Our list of phases has no other structure of this formula, so none was compared.", "Pm is calculated as trivalent, with its 4f electrons held in the core, so their moment and levels are left out. Its PAW file is pslibrary's, regenerated with an added f projector that was set by agreement with VASP.", "Holding 4f in the core leaves false steps in formation energy from one lanthanide to the next. In our tests against measurement, and relative to La₂O₃, the sesquioxides in plain r²SCAN are bound too weakly by 0.4 eV for each Pr, 0.25 for Nd and 0.1 for Sm, and too strongly by up to 0.1 for Tb to Er and 0.2 for Tm. Gd's and Lu's, with 4f in the valence, are 0.15 and 0.2 too weak on that scale. The steps are smaller in alloys. The energy above the hull mostly cancels these steps. A frozen 4f shell overstates the lanthanides' contraction.", "Promethium has no stable isotope, so this crystal is radioactive.", "r²SCAN+U can choose the wrong magnetic order, or give one to a crystal that really has none."], "caution": "Some of these results are doubtful; see the notes after them.", "values": {"formation_energy_eV_per_atom": -2.895, "energy_above_hull_meV_per_atom": 0, "band_gap_eV": 0.0, "states_at_fermi_level_per_eV_per_atom": 0.1, "unenhanced_sommerfeld_coefficient_mJ_per_K2_per_mol_of_atoms": 0.23, "density_g_per_cm3": 6.46, "volume_Å3_per_atom": 11.39, "magnetic_order_without_4f_moments": "ferromagnetic", "kind_of_order_is_decided_in_this_method": false, "net_moment_without_4f_moments_μB_per_formula_unit": 15.0, "dimensions_of_bonding": 3, "is_polar": true, "nearest_neighbours_Å": {"Mn–O": 1.95, "Ca–O": 2.34, "Pm–O": 2.35}, "neighbours": {"Ca": "8 O at 2.34 to 2.74 Å [2 more O at 3.10 to 3.19 Å]", "Pm1, Pm2 and Pm3": "8 O at 2.35 to 2.70 Å [more O from 3.09 Å]", "Mn1 and Mn2": "6 O at 1.95 to 2.00 Å [MnO₆ octahedron]", "O1 and O2": "2 Mn at 1.95 Å (153° apart), 1 Ca at 2.34 to 2.42 Å and 1 Pm at 2.36 to 2.42 Å", "O3 and O4": "2 Mn at 1.98 to 1.99 Å (154 to 155° apart) and 2 Pm at 2.35 to 2.45 Å", "O5 and O6": "2 Mn at 1.96 to 2.00 Å (154 to 155° apart), 1 Ca at 2.39 to 2.62 Å and 2 Pm at 2.39 to 2.69 Å", "O7": "2 Mn at 1.98 and 2.00 Å (153° apart) and 3 Pm (1 at 2.39, 1 at 2.55 and 1 at 2.70 Å)", "O8": "2 Mn at 1.97 and 2.00 Å (152° apart), 2 Pm at 2.38 and 2.52 Å and 1 Ca at 2.74 Å"}, "shortest_distances_of_other_pairs_Å": {"Pm–Mn": 3.13, "Ca–Mn": 3.13, "Ca–Pm": 3.76, "Pm–Pm": 3.77, "Mn–Mn": 3.78}, "lowest_mixture_of_other_formulas": [{"formula": "PmMnO3", "space_group": "Pnma", "share_of_atoms": 0.5, "formation_energy_eV_per_atom": -2.992, "structure_is_by_analogy": true}, {"formula": "CaPmMn2O6", "space_group": "Pmn2_1", "share_of_atoms": 0.5, "formation_energy_eV_per_atom": -2.79, "structure_is_by_analogy": true}], "energy_above_that_mixture_meV_per_atom": -4}, "structure": {"cell": {"a": 5.395, "b": 7.657, "c": 5.515, "beta": 89.88}, "sites": [["Ca", "1a", -0.0023, 0, -0.0094], ["Pm", "1a", 0.4753, 0, 0.494], ["Pm", "1b", 0.4968, 0.5, 0.3951], ["Pm", "1b", 0.9754, 0.5, 0.8953], ["Mn", "2c", 0.4859, 0.247, 0.9452], ["Mn", "2c", 0.9873, 0.2473, 0.4426], ["O", "1a", 0.5688, 0, 0.9237], ["O", "1a", 0.9056, 0, 0.42], ["O", "1b", 0.0647, 0.5, 0.4628], ["O", "1b", 0.4053, 0.5, 0.9602], ["O", "2c", 0.1992, 0.2075, 0.7341], ["O", "2c", 0.2816, 0.2122, 0.2401], ["O", "2c", 0.6984, 0.2932, 0.6538], ["O", "2c", 0.772, 0.2977, 0.1559]], "relaxed_in": "r²SCAN+U (U = 1.7 eV on Mn)", "before_relaxation": {"source": "a guess, made by putting other elements into another crystal's structure, and relaxing or resizing it with learned potentials", "space_group": "Pm", "cell": {"a": 5.317, "b": 7.605, "c": 5.548, "beta": 90.68}, "sites": [["Ca", "1a", 0, 0, 0], ["Pm", "1a", 0.4741, 0, 0.5048], ["Pm", "1b", 0.5003, 0.5, 0.3844], ["Pm", "1b", 0.9722, 0.5, 0.8846], ["Mn", "2c", 0.4858, 0.247, 0.9459], ["Mn", "2c", 0.9886, 0.2477, 0.4426], ["O", "1a", 0.576, 0, 0.9192], ["O", "1a", 0.8981, 0, 0.4162], ["O", "1b", 0.0749, 0.5, 0.4687], ["O", "1b", 0.3976, 0.5, 0.9653], ["O", "2c", 0.1968, 0.2047, 0.7434], ["O", "2c", 0.2816, 0.2094, 0.2538], ["O", "2c", 0.7012, 0.2966, 0.6415], ["O", "2c", 0.7757, 0.3013, 0.1469]]}}, "notes_on_the_results": {"notes": ["Through its 8 O, Ca shares faces with 2 Mn, edges with 4 Pm and 4 Mn, and corners with 6 Pm and 2 Mn. Through its 8 O, Pm1 shares faces with 2 Mn, edges with 2 Ca, 2 Pm and 4 Mn, and corners with 2 Ca, 4 Pm and 2 Mn. Through its 8 O, Pm2 shares faces with 2 Mn, edges with 4 Pm and 4 Mn, and corners with 4 Ca, 2 Pm and 2 Mn. Through its 8 O, Pm3 shares faces with 2 Mn, edges with 2 Ca, 2 Pm and 4 Mn, and corners with 6 Pm and 2 Mn. Through its 6 O, Mn1 shares faces with 2 Pm, edges with 2 Ca and 2 Pm, and corners with 2 Pm and 6 Mn (Mn–O–Mn 152 to 155°). Through its 6 O, Mn2 shares faces with 1 Ca and 1 Pm, edges with 4 Pm, and corners with 1 Ca, 1 Pm and 6 Mn (Mn–O–Mn 152 to 155°).", "The relaxed crystal is itself among the listed phases, one built by analogy with a form of CaNd₃Mn₄O₁₂.", "Occupations of the d shells' natural orbitals, out of 1 for each spin, with U = 1.7 eV on Mn: Mn1, majority 1.00 × 2, 0.99, 0.72, 0.67 and minority 0.21, 0.20, 0.09, 0.08 × 2; Mn2, majority 1.00 × 2, 0.99, 0.73, 0.67 and minority 0.21, 0.20, 0.09, 0.08 × 2.", "The electrons with a U may settle in several states, and this is the lowest that a search found in this cell.", "Its Fermi level lies about 1.3 eV above a gap of about 0.5 eV, with 3 electrons between them for every 20 atoms.", "The crystal comes out as a metal with its U, which suits insulators: a U favours moments, and an order of charges or orbitals that would open a gap can be missed."]}, "run_times": {"relaxation_and_ground_state": ["The learned potential PET-OMat, first guess at the structure, which DFT may not use (20 atoms): 7 s on 4 vCPUs (Intel Xeon).", "Our DFT code, r²SCAN+U single point, 10 runs (20 atoms, spin-polarised): from 15 s (24 k-points, light settings) to 50 s (36 k-points) on 4 vCPUs (Intel Xeon), summing to 5.7 min.", "Our DFT code, r²SCAN+U single point, 45 runs (spin-polarised): from 21 s (20 atoms, 144 k-points, light settings) to 3.5 min (40 atoms, 196 k-points) on 16 vCPUs (Intel Xeon), summing to 48 min.", "Our DFT code, r²SCAN+U search for the lowest filling of the orbitals, 3 runs (20 atoms, 12 k-points, spin-polarised, light settings): 34 s to 3.3 min each on 4 vCPUs (Intel Xeon), summing to 6.6 min.", "Our DFT code, r²SCAN+U relaxation, 11 runs (spin-polarised): from 84 s (20 atoms, 180 k-points, 7 steps) to 12 min (40 atoms, 196 k-points, 6 steps) on 16 vCPUs (Intel Xeon), summing to 53 min.", "Our DFT code, r²SCAN+U single point with band energies, 2 runs (20 atoms, 392 k-points, spin-polarised): 79 s (bands at 20 k-points) and 2.0 min (bands at 260 k-points) on 16 vCPUs (Intel Xeon).", "Together these used 29 vCPU-hours."]}}